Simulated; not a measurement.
{"formula": "TaIrCuAl", "space_group": "F-43m", "property": "Bader charges", "method": {"name": "r²SCAN, with Bader's analysis of the density", "program": "our DFT code", "known_error": "In our tests on over 100 crystals, our DFT code's and VASP's mean charges of an element differed by 0.01 e in the median, and by about 0.3 e at most, in perchlorates, where our DFT code's match a calculation with all the electrons."}, "notes": ["A Bader charge is not an oxidation state: in a salt it's usually smaller, and in an alloy it also counts how the atoms share the space.", "Our own script averages the atoms' charges, and gives any maximum of the density on a bond between two like atoms of a non-metal or metalloid to those atoms.", "The values leave out spin–orbit coupling.", "The remaining notes are on the crystal's structure and ground state.", "In an intermetallic compound, boride, carbide or silicide of a transition metal, the gap in r²SCAN can be too wide as well as too narrow."], "structure": {"cell": {"a": 6.153}, "sites": [["Ta", "4a", 0, 0, 0], ["Ir", "4c", 0.25, 0.25, 0.25], ["Cu", "4d", 0.75, 0.75, 0.75], ["Al", "4b", 0.5, 0.5, 0.5]], "relaxed_in": "r²SCAN", "starting_structure": "a calculated one from the Open Quantum Materials Database"}, "values": {"mean_charges_e": {"Ta": 1.4, "Ir": -2.87, "Cu": -0.38, "Al": 1.86}, "mean_basin_volumes_Å3": {"Ta": 13.1, "Ir": 25.8, "Cu": 13.1, "Al": 6.3}}, "ground_state": {"method": "r²SCAN", "program": "our DFT code", "energy_above_hull_meV_per_atom": 45, "magnetic_order": "none"}, "run_times": {"this_property": ["Our DFT code, r²SCAN single point with Bader charges (4 atoms, 9×9×9 k-mesh): 10 s on 4 vCPUs (AMD EPYC)."]}}